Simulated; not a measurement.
{"material": "bilayer FeTe", "family": "van der Waals bilayers", "design": {"layer": "FeTe"}, "joint": "bilayer FeTe", "method": "Two layers in vacuum, at 0 K, with their atoms and lattice relaxed in r²SCAN+rVV10 (PAW, 500 eV, and 700 eV for the lattice). They are also pressed up to 1.2 Å closer and relaxed again, and the lower minimum is kept. Stiffnesses are those between the layers' centres of mass, with each plane of atoms free to move as a whole, and that for shear is the mean of two directions. The parted layers keep the joint's lattice. Where a crystal has two unlike gaps that alternate, only one is calculated. Band gaps are found on a k-mesh, where any spin–orbit shift is r²SCAN's, and any shift to HSE06 is interpolated from a mesh that may be coarser. Energies and forces have no spin–orbit coupling or dipole correction. No other stacking, magnetic order or charge-density wave is sought.", "check_against_measurements": {"summary": "Against the shear modes of few-layer graphene, hBN and 18 stacks of chalcogenides, measured by Raman scattering or pump and probe, the mean shear stiffness was 38% off in a change between two of them, and it met the check's bar only without Bi₂Te₃ (Zhao et al., 2014), which had been set aside beforehand. It was too low in every case, and by 26 to 62% in the tellurides, among them MnBi₂Te₄ (Bartram et al., 2022), the only magnet or ternary, and one crystal's softer direction was threefold off (Froehlicher et al., 2017). Against breathing modes the normal stiffness was too low in 17 of 20 crystals, and most of its error is from Bi₂Te₃ and MnBi₂Te₄, whose measurements others contradict. The gap was 0.15 Å wider on average than 26 bulk crystals' (Crystallography Open Database), or 0.08 Å without the four whose outermost atoms are pnictogens. The work of separation missed its bar, and at 0.19 J/m² off in a change did no better than predicting none.", "properties": {"shear stiffness": {"bar": "met", "least_change_taken_as_resolved": "40%"}, "normal stiffness": {"bar": "missed, with an error in a change of 76% on all 20 crystals, against a bar of 28%, and 104% for predicting no change", "least_change_taken_as_resolved": "80%"}, "gap between the layers": {"bar": "missed, with an error in a change of 0.33 Å, against a bar of 0.15, and 0.64 for predicting no change", "least_change_taken_as_resolved": "0.35 Å"}}, "failed": {"work of separation": "an error in a change of 0.19 J/m², against a bar of 0.10 and 0.19 for predicting no change"}}, "start": "The layers began as they lie in a library's structure of the crystal, which a learned potential had relaxed. Their gap began at 3.32 Å. Once relaxed, they were pressed 1.2 Å closer and relaxed again, which led to the same energy, within 0.002 J/m².", "spins": "The spins began parallel. The cell's moment is 10.16 μB.", "k_mesh": [15, 15], "values": {"normal_stiffness_GPa_per_nm": 39.7, "breathing_mode_per_cm": 21.6, "breathing_mode_share_of_rigid_motion": 1.0, "shear_stiffness_GPa_per_nm": 27.6, "shear_modes_per_cm": [18.1, 18.1], "gap_between_outermost_nuclei_angstrom": 3.18, "nearest_atoms": "Te–Te", "nearest_distance_angstrom": 4.06, "work_of_separation_J_per_m2": 0.348, "rigid_pull_angstrom_and_J_per_m2": [[-0.3705, 0.0369], [-0.1905, 0.0088], [-0.0105, 0.0], [0.1695, 0.0055], [0.3495, 0.0208], [0.5295, 0.042], [0.7095, 0.0665], [0.8895, 0.0921], [1.0695, 0.1175]], "one_layer_as_it_lies_in_the_joint": {"method": "r²SCAN+rVV10 without spin–orbit coupling", "band_gap_eV": 0}, "bilayer": {"method": "r²SCAN+rVV10 without spin–orbit coupling", "band_gap_eV": 0}}, "structure_before_relaxing": {"lattice_angstrom": [[3.6272, 0.0, 0.0], [0.0, 3.6272, 0.0], [0.0, 0.0, 25.92]], "symbols": ["Fe", "Te", "Fe", "Te", "Fe", "Te", "Fe", "Te"], "positions_angstrom": [[1.814, 1.814, 9.463], [0.0, 1.814, 7.627], [0.0, 0.0, 9.463], [1.814, 0.0, 11.299], [1.814, 1.814, 16.457], [0.0, 1.814, 14.621], [0.0, 0.0, 16.457], [1.814, 0.0, 18.293]], "layer": [0, 0, 0, 0, 1, 1, 1, 1]}, "structure": {"lattice_angstrom": [[3.5766, 0.0, 0.0], [0.0, 3.5766, 0.0], [0.0, 0.0, 25.92]], "symbols": ["Fe", "Te", "Fe", "Te", "Fe", "Te", "Fe", "Te"], "positions_angstrom": [[1.788, 1.788, 9.455], [0.0, 1.788, 7.533], [0.0, 0.0, 9.455], [1.788, 0.0, 11.375], [1.788, 1.788, 16.475], [0.0, 1.788, 14.555], [0.0, 0.0, 16.475], [1.788, 0.0, 18.397]], "layer": [0, 0, 0, 0, 1, 1, 1, 1]}, "run_times": ["r²SCAN+rVV10 relaxation of the lattice in the DFT code, 2 runs (8 atoms): 90 to 108 s each on 16 vCPUs (AMD EPYC).", "r²SCAN+rVV10 relaxation, 3 runs (4 to 8 atoms): 11 to 19 s each on 16 vCPUs (AMD EPYC).", "r²SCAN+rVV10 single points, 17 runs (8 atoms): 30 to 243 s each on 16 vCPUs (AMD EPYC, Intel Xeon).", "r²SCAN+rVV10 band edges, 2 runs (4 to 8 atoms): 17 to 35 s each on 16 vCPUs (AMD EPYC, Intel Xeon)."]}